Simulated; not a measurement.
{"formula": "TlPaNpO6", "space_group": "Imma", "property": "Bader charges", "method": {"name": "r²SCAN, with Bader's analysis of the density", "program": "our DFT code", "known_error": "In our tests on over 100 crystals, our DFT code's and VASP's mean charges of an element differed by 0.01 e in the median, and by about 0.3 e at most, in perchlorates, where our DFT code's match a calculation with all the electrons."}, "notes": ["Sites are numbered by element in the order of the structure's list, and are given only where an element's atoms differ by 0.05 e or more.", "A Bader charge is not an oxidation state: in a salt it's usually smaller, and in an alloy it also counts how the atoms share the space.", "Our own script averages the atoms' charges, and gives any maximum of the density on a bond between two like atoms of a non-metal or metalloid to those atoms.", "The values leave out spin–orbit coupling.", "The remaining notes are on the crystal's structure and ground state.", "Few compounds of Pa have been made, so a missing competing phase is likelier than usual.", "A partly filled 5f shell has several states in r²SCAN, and a calculation can end in one that is up to 0.1 eV per atom above the lowest, with another gap and another ranking of the magnetic orders.", "The ground state's moments on neptunium are the spins alone, without the orbital moments that spin–orbit coupling brings. The real moments on neptunium, and their order, may be quite different, or they may vanish.", "r²SCAN puts the filled 5f levels of neptunium too high and the empty ones too low, so the real gap may be much wider than r²SCAN's, as it was by 1.5 to 2 eV in our tests of three dioxides.", "With spin–orbit coupling a gap in r²SCAN is usually too narrow, so it needn't be nearer the real one than the gap without.", "r²SCAN can choose the wrong magnetic order, or give one to a crystal that really has none."], "caution": "The crystal's structure or ground state is in some doubt; see the notes after the results.", "structure": {"cell": {"a": 7.904, "b": 7.923, "c": 11.296}, "sites": [["Tl", "4e", 0, 0.25, 0.6932], ["Pa", "4a", 0, 0, 0], ["Np", "4c", 0.25, 0.25, 0.25], ["O", "4e", 0, 0.25, 0.3072], ["O", "4e", 0, 0.25, 0.9225], ["O", "16j", 0.192, 0.0651, 0.1298]], "relaxed_in": "r²SCAN", "starting_structure": "a calculated one from the Alexandria database"}, "values": {"mean_charges_e": {"Tl": 0.85, "Pa": 3.01, "Np": 2.87, "O": -1.12}, "charges_of_unlike_sites_e": {"O1": -1.03, "O2": -1.23, "O3": -1.12}, "mean_basin_volumes_Å3": {"Tl": 37.8, "Pa": 15.9, "Np": 14.1, "O": 17.0}}, "ground_state": {"method": "r²SCAN", "program": "our DFT code", "energy_above_hull_meV_per_atom": 81, "magnetic_order": "antiferromagnetic"}, "notes_on_the_results": {"notes": ["The basins leave out 4% of the cell, where the density is under 0.001 electrons per bohr³.", "The remaining notes are on the crystal's structure and ground state.", "The ground state's band edges weren't searched for again with spin–orbit coupling, so its gap with that may be too wide."]}, "run_times": {"this_property": ["Our DFT code, r²SCAN single point with Bader charges (36 atoms, 64 k-points, spin-polarised): 79 s on 16 vCPUs (Intel Xeon)."]}}